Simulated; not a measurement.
{"subject": "Diffusion of one Co adatom on Cu(111) with Ga in a quarter of its top layer", "series": ["Adatoms on Cu(111) with Ga in a quarter of its top layer, in which the adatom changes", "Co adatoms on Cu(111), with a solute in a quarter of its top layer, in which the solute changes"], "substrate": "The cell has Cu₆₀Ga₄ and one adatom, in 10.07 × 10.07 Å at 60°, and is 21.7 Å high. It was cut from the fcc crystal (a = 3.561 Å in r²SCAN+rVV10), with close-packed rows along x, and its lowest 32 atoms are held. The added element's arrangement is a chosen model, p(2×2), and wasn't compared with others, such as mixed, clustered or misfitted ones. The clean slab was relaxed in each semilocal method, also from one random shake, which found nothing lower by over 0.02 eV. No other reconstruction was tried, whatever the real face does.", "method": {"r²SCAN+rVV10": "Plane-wave PAW in the DFT code, with a cutoff of 510 eV (the middle of a smooth one), 3 × 3 k-points centred on Γ, Gaussian smearing of 0.15 eV extrapolated to zero, and a dipole correction. Spin is collinear, with a free moment. Each site and saddle is converged to 0.03 eV/Å on DFT's own forces, and each saddle's DFT curvature along its path is negative or nearly zero, unless a doubt says otherwise. Forces had an SCF tolerance of 1e-6 eV an atom, which is looser than the default. Each energy had the default, and the program's search for lower electronic states.", "PBEsol": "Converged in the same way at its own lattice constant (+0.1%), with a cutoff of 420 eV. Its points began at r²SCAN+rVV10's, and it had no search of its own for other sites or paths.", "RPBE": "Converged in the same way at its own lattice constant (+3.2%), with a cutoff of 420 eV. r²SCAN+rVV10's points didn't give its barriers, so it had a search of its own, from those paths.", "search": "The learned potential PET-OMat-S v1.0.0, corrected to this case's 15 r²SCAN+rVV10 points, proposed the structures. From 10 unlike places it found 2 sites and traced 1 path between sites, and 5 exchanges with one surface atom, of which DFT followed the lowest if it came within about 0.6 eV of the hops. Every energy here is DFT's, but which sites a saddle joins, and the stability of each point in other directions, rest on that corrected potential. An exchange that DFT didn't follow can still end far below the adatom's lowest site.", "left_out": "The energies have no zero-point or thermal part, and no spin–orbit coupling. The cell is neutral, and the surface has no defects but those named."}, "known_errors": ["No measurement on a strained, capped, alloyed or partly covered metal was compared. Against 87 measured barriers on flat faces, mostly of metals, r²SCAN+rVV10's median error is 26% (0.08 eV), more often too high than too low, which misses our mark of 20%. Between cases that share an adatom or a substrate and differ by over 0.1 eV, it has the right order in 169 of 186 pairs, with a mean error of 47% of the mean difference. The measurements have errors too, and those of different laboratories sometimes differ severalfold. On the 67 that all three have, the median errors are 25% in r²SCAN+rVV10, 26% in PBEsol and 19% in RPBE.", "Against 26 measured adsorption energies of metal atoms, nearly all on metals, r²SCAN+rVV10's median error is 26% (0.53 eV; always guessing the measured median gives 15%), and it binds too strongly in 21. That misses our mark of 10%.", "A harder search from other starts, begun on another potential, was made for 24 random cases of this sort. It changed none of 31 barriers by over 0.03 eV, and 2 more had a value in only one of the searches. Rearranged structures are only met by chance, and it met one over 0.1 eV below the usual search's lowest in 1 of those cases. In one its lowest site was 1.6 eV (20%) higher.", "In 15 random cases on flat metals, two more layers with a finer k-mesh and more vacuum changed barriers by a mean of 0.01 eV (2% of their mean size) and at most 0.03 eV, and adsorption energies by a mean of 0.04 eV (1% or less of their mean size) and at most 0.14 eV. In 1 case the larger cell gave no barrier. In one more the two cells' lowest sites were unlike structures, 2.8 eV apart.", "In 11 random cases on flat metals, a wider cell changed barriers by a mean of 0.01 eV (3% of their mean size) and at most 0.07 eV, and adsorption energies by a mean of 0.04 eV (1% of their mean size) and at most 0.11 eV. In one more the two cells' lowest sites were unlike structures, 1.1 eV apart."], "meanings": "An adsorption energy is from the clean slab and the free atom, and is negative where the atom binds. A barrier for hopping is the highest saddle on the lowest route that was found from the adatom's lowest site to a copy of it, less that site's energy. A structure counts as rearranged, and not as a site, if an atom of the slab has left its place, or if the adatom lies over 2 Å below where it would touch the slab from above (by covalent radii).", "energies_eV": {"barrier for hopping, in the easiest direction": {"r²SCAN+rVV10": 0.2, "PBEsol": 0.055}, "adsorption energy": {"r²SCAN+rVV10": -3.05, "PBEsol": -3.293, "RPBE": -2.331}}, "not_found": ["RPBE has no barrier for hopping in the easiest direction, as it didn't converge on a saddle at the top of the path."], "agreement_between_methods": ["The barrier for hopping spans 0.145 eV among these 2 methods, or 114% of their mean size.", "The adsorption energy spans 0.962 eV among these 3 methods, or 33% of their mean size.", "They agree on the sign of each energy that more than one of them gives."], "rates_per_second": {"about": "At 25, 100, 250 and 400 °C, for crossing one copy of that saddle from the site that its barrier counts from, by transition-state theory with no tunnelling or recrossing. Every method takes r²SCAN+rVV10's prefactors, which treat the adatom alone, on a held slab, as a quantum harmonic oscillator. The prefactors haven't been checked against measurements, and an error of 0.1 eV in a barrier changes a rate 49-fold at 25 °C and 5.6-fold at 400 °C.", "hopping, in the easiest direction": {"prefactor": "2.1e12, 2.1e12, 2.1e12, 2.1e12 (from vibrations of 2.7, 2.8 and 6.0 THz at the site, and 3.8 and 5.8 THz across the saddle)", "note": "The barrier is under 3 kT from 25 °C in PBEsol. The motion is then no longer by separate hops, and the rate is only a scale.", "r²SCAN+rVV10": "8.6e8, 4.1e9, 2.4e10, 6.5e10", "PBEsol": "2.4e11, 3.7e11, 6.1e11, 7.9e11", "fastest_over_slowest": "2.8e2, 91, 25, 12"}}, "routes_in_r²SCAN+rVV10": {"barrier for hopping, in the easiest direction": "Routes of this height span the whole plane. On the corrected potential one of them has 2 moves, of 2.9 and 2.9 Å, and advances by (-2.5, -4.4) Å."}, "sites_and_saddles_in_r²SCAN+rVV10": {"lowest site": {"place": "an hcp hollow (above an atom of the second layer)", "nearest_neighbours_A": "3 Cu at 2.37", "height_over_the_clean_slab's_outermost_atom_A": 1.66, "most_displaced_atom_of_the_slab": "Ga, by 0.05 Å", "adatom's_Bader_charge_e": 0.23, "adatom's_Hirshfeld_moment_muB": 2.12, "cell's_moment_muB": 2.15, "change_in_the_work_function_eV": -0.55, "atoms_around_the_adatom_A": "Co 0.00 0.00 0.00; Cu 1.29 0.74 -1.84; Cu -1.30 0.74 -1.84; Cu 0.00 -1.50 -1.84; Ga 0.00 2.90 -1.61; Ga 2.51 -1.46 -1.61; Ga -2.52 -1.46 -1.61; Cu 0.00 -0.01 -3.91"}, "saddle of the hop": {"energy_over_the_lowest_site_eV": 0.2, "place": "0.2 Å from a bridge", "nearest_neighbours_A": "1 Cu at 2.29, 1 Ga at 2.37, 1 Cu at 2.71", "height_over_the_clean_slab's_outermost_atom_A": 1.65, "most_displaced_atom_of_the_slab": "Cu, by 0.18 Å", "adatom's_Bader_charge_e": 0.18, "adatom's_Hirshfeld_moment_muB": 2.11, "cell's_moment_muB": 2.14, "change_in_the_work_function_eV": -0.53, "adatom's_rough_share_of_the_motion_along_the_path": 0.97, "atoms_around_the_adatom_A": "Co 0.00 0.00 0.00; Cu 0.63 -1.01 -1.95; Ga -0.76 1.40 -1.75; Cu -1.89 -0.87 -1.73; Cu 1.76 1.25 -1.72; Cu -0.71 -3.09 -1.81; Cu 3.10 -0.90 -1.81; Ga 1.84 -3.10 -1.63; Cu -3.26 1.30 -1.84; Cu 0.55 0.56 -3.89; Cu 0.57 3.50 -1.83"}, "other site 1": {"energy_over_the_lowest_site_eV": 0.021, "place": "an fcc hollow (above no atom of the second layer)", "nearest_neighbours_A": "3 Cu at 2.37", "height_over_the_clean_slab's_outermost_atom_A": 1.65, "most_displaced_atom_of_the_slab": "Ga, by 0.06 Å", "adatom's_Bader_charge_e": 0.23, "adatom's_Hirshfeld_moment_muB": 2.12, "cell's_moment_muB": 2.18, "change_in_the_work_function_eV": -0.53, "atoms_around_the_adatom_A": "Co 0.00 0.00 0.00; Cu 1.29 -0.75 -1.84; Cu 0.00 1.50 -1.84; Cu -1.30 -0.74 -1.84; Ga 0.00 -2.90 -1.59; Ga 2.51 1.45 -1.59; Ga -2.52 1.45 -1.59; Cu 0.00 -1.45 -3.89; Cu 1.26 0.73 -3.89; Cu -1.26 0.73 -3.89"}}, "in_the_other_searches": {"RPBE": {"lowest site": {"place": "an hcp hollow (above an atom of the second layer)", "nearest_neighbours_A": "3 Cu at 2.42", "size_of_the_adatom's_moment_muB": 2.1}}}, "clean_surface": {"work_function_eV": {"r²SCAN+rVV10": 4.85, "PBEsol": 4.81, "RPBE": 4.5}, "top_layer's_d_band_centre_from_the_Fermi_level_eV": {"r²SCAN+rVV10": {"Cu": -2.8}}}, "free_atom": {"moment_muB": {"r²SCAN+rVV10": 3.0, "PBEsol": 3.0, "RPBE": 3.0}}, "run_times": ["r²SCAN+rVV10 relaxation of a bulk metal in the DFT code (1 atoms): 8 s on 8 vCPUs (AMD EPYC).", "r²SCAN+rVV10 relaxation of a clean slab (64 atoms): 292 s on 16 vCPUs (AMD EPYC).", "search for sites and paths on the learned potential PET-OMat-S v1.0.0 (65 atoms): 104 s on 8 vCPUs (Intel Xeon).", "r²SCAN+rVV10 single points that steer the search in the DFT code, 6 runs (65 atoms): 14 to 26 s each on one H100.", "search for sites and paths on the learned potential PET-OMat-S v1.0.0, corrected to the DFT points so far, 8 runs (65 atoms): 201 to 357 s each on 8 vCPUs (AMD EPYC, Intel Xeon).", "r²SCAN+rVV10 points that settle a minimum, and its search for lower states, in the DFT code, 2 runs (65 atoms): 31 to 34 s each on one H100.", "r²SCAN+rVV10 points that settle a saddle, and its search for lower states, in the DFT code (65 atoms): 71 s on one H100.", "r²SCAN+rVV10 single point of a clean slab, with the search for lower states, in the DFT code (64 atoms): 25 s on one H100.", "r²SCAN+rVV10 states of a free atom in the DFT code (1 atoms): 152 s on 8 vCPUs (AMD EPYC).", "r²SCAN+rVV10 single points for the adatom's vibrations in the DFT code, 2 runs (65 atoms): 40 to 70 s each on one H100.", "PBEsol relaxation of a bulk metal in the DFT code (1 atoms): 7 s on 8 vCPUs (AMD EPYC).", "PBEsol relaxation of a clean slab, 2 runs (64 atoms): 46 to 357 s each on 16 vCPUs (Intel Xeon).", "PBEsol single point of a clean slab, with the search for lower states, in the DFT code (64 atoms): 435 s on 16 vCPUs (Intel Xeon).", "PBEsol states of a free atom in the DFT code (1 atoms): 26 s on 8 vCPUs (AMD EPYC).", "PBEsol points that settle a minimum, and its search for lower states, in the DFT code, 2 runs (65 atoms): 23 to 26 s each on one H100.", "PBEsol points that settle a saddle, and its search for lower states, in the DFT code (65 atoms): 39 s on one H100.", "RPBE relaxation of a bulk metal in the DFT code (1 atoms): 6 s on 8 vCPUs (AMD EPYC).", "RPBE relaxation of a clean slab, 2 runs (64 atoms): 30 to 392 s each on 16 vCPUs (AMD EPYC, Intel Xeon).", "RPBE single point of a clean slab, with the search for lower states, in the DFT code (64 atoms): 255 s on 16 vCPUs (AMD EPYC).", "RPBE states of a free atom in the DFT code (1 atoms): 30 s on 8 vCPUs (AMD EPYC).", "RPBE points that settle a minimum, and its search for lower states, in the DFT code, 3 runs (65 atoms): 26 to 41 s each on one H100.", "RPBE points that settle a saddle, and its search for lower states, in the DFT code, 6 runs (65 atoms): 143 to 291 s each on one H100.", "RPBE single points that steer the search in the DFT code, 2 runs (65 atoms): 11 to 21 s each on one H100."]}